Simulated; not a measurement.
{"formula": "Fe4Pd7Pt", "space_group": "P-1", "property": "relaxed structure and formation energy", "method": {"name": "r²SCAN", "program": "dft", "known_error": "On magnetic metals in our tests, it missed measured formation enthalpies by 0.08 eV per atom and volumes by 2% on average. Its competing phases and elements may have used any of our builds. Put on one zero, their energies agreed within 0.13 meV per atom in nine of ten, but about one magnetic run in fifty ended in another state."}, "notes": ["A learned potential took the relaxation's first steps, and DFT finished it. No distortion of lower symmetry was looked for, except any that an order of spins or orbitals brings, so the crystal may be unstable against one.", "The values with spin–orbit coupling rest on a further run, with no atom moved and the spins started along c. All the others leave it out.", "The hull is built from a list of measured and predicted phases of these elements, in the same method. Most of those were relaxed by a learned potential and then loosely by DFT, which in a few left the potential's cell as it was.", "In our tests the cohesive energies of 22 transition metals missed by 0.4 eV per atom on average, and a compound carries its elements' errors in proportion.", "The states at the Fermi level are averaged over about 0.1 eV.", "A label such as Fe1 counts that element's sites, in the structure's order.", "The formation energy is relative to ferromagnetic bcc Fe, fcc Pd (ferromagnetic in r²SCAN, unlike the real metal; the moments lower that metal by about 10 meV per Pd atom) and fcc Pt.", "Our list of phases has no other structure of this formula, so none was compared.", "r²SCAN puts the magnetic metals Cr, Fe and Co too low in energy beside many of their compounds, so one that has been made can seem unstable, most of all where that element is among its competing phases. In our tests, the formation energies of CoSb, Co₂P, Zr₂Co, HfCo₂, FeGe, FeSi and Cr₃Si lay about 0.1 to 0.2 eV per atom above measured ones, but those of Pt's alloys with Cr or Fe (CrPt₃, FePt, FePt₃ and Fe₃Pt) lay about as far below.", "r²SCAN can give a metal moments that are too large, or that the real one lacks, and can choose the wrong order."], "structure": {"cell": {"a": 4.764, "b": 5.43, "c": 7.132, "alpha": 102.18, "beta": 108.3, "gamma": 89.16}, "sites": [["Fe", "2i", 0.1854, 0.9166, 0.6724], ["Fe", "2i", 0.332, 0.3439, 0.3316], ["Pd", "1a", 0, 0, 0], ["Pd", "2i", 0.1704, 0.4083, 0.6528], ["Pd", "2i", 0.319, 0.8437, 0.342], ["Pd", "2i", 0.4997, 0.2495, 0.0052], ["Pt", "1c", 0, 0.5, 0]], "relaxed_in": "r²SCAN", "before_relaxation": {"source": "a calculated one from the Alexandria database", "space_group": "P-1", "cell": {"a": 4.769, "b": 5.48, "c": 7.187, "alpha": 100.92, "beta": 108.7, "gamma": 90.03}, "sites": [["Fe", "2i", 0.1752, 0.9186, 0.6694], ["Fe", "2i", 0.329, 0.3394, 0.331], ["Pd", "1a", 0, 0, 0], ["Pd", "2i", 0.1718, 0.4125, 0.655], ["Pd", "2i", 0.3242, 0.8402, 0.3431], ["Pd", "2i", 0.4992, 0.2484, 0.0055], ["Pt", "1c", 0, 0.5, 0]]}}, "values": {"formation_energy_eV_per_atom": -0.127, "energy_above_hull_meV_per_atom": 63, "cohesive_energy_eV_per_atom": 4.55, "band_gap_eV": 0.0, "states_at_fermi_level_per_eV_per_atom": 0.68, "unenhanced_sommerfeld_coefficient_mJ_per_K2_per_mol_of_atoms": 1.61, "density_g_per_cm3": 11.3, "volume_Å3_per_atom": 14.25, "magnetic_order": "ferromagnetic", "kind_of_order_is_decided_in_this_method": true, "net_moment_μB_per_formula_unit": 15.63, "formation_energy_with_spin_orbit_eV_per_atom": -0.124, "band_gap_with_spin_orbit_eV": 0.0, "states_at_fermi_level_with_spin_orbit_per_eV_per_atom": 0.69, "dimensions_of_bonding": 3, "is_polar": false, "nearest_neighbours_Å": {"Fe–Pd": 2.58, "Fe–Pt": 2.7}, "neighbours": {"Fe1": "9 Pd at 2.58 to 2.75 Å and 3 Fe (1 at 2.69, 1 at 2.85 and 1 at 2.86 Å) [cuboctahedron]", "Fe2": "8 Pd at 2.59 to 2.78 Å, 3 Fe (1 at 2.67, 1 at 2.69 and 1 at 2.85 Å) and 1 Pt at 2.70 Å [cuboctahedron]", "Pd1": "4 Fe (2 at 2.70 and 2 at 2.73 Å), 2 Pt at 2.72 Å and 6 Pd (2 at 2.73 and 4 at 2.74 Å) [cuboctahedron]", "Pd2 and Pd3": "6 Fe at 2.58 to 2.78 Å, 5 Pd at 2.64 to 2.82 Å and 1 Pt at 2.75 to 2.79 Å [cuboctahedron]", "Pd4": "3 Fe (1 at 2.64, 1 at 2.65 and 1 at 2.68 Å), 7 Pd at 2.70 to 2.82 Å and 2 Pt at 2.72 and 2.78 Å [cuboctahedron]", "Pt": "2 Fe at 2.70 Å and 10 Pd at 2.72 to 2.79 Å [cuboctahedron]"}, "lowest_mixture_of_other_formulas": [{"formula": "FePd2", "space_group": "I4/mmm", "share_of_atoms": 0.583, "formation_energy_eV_per_atom": -0.161, "structure_is_from": "Alexandria"}, {"formula": "Fe2Pd7", "space_group": "Fmmm", "share_of_atoms": 0.25, "formation_energy_eV_per_atom": -0.157, "structure_is_by_analogy": true}, {"formula": "FePt", "space_group": "P4/mmm", "share_of_atoms": 0.167, "formation_energy_eV_per_atom": -0.341, "structure_is_from": "the Materials Project"}], "energy_above_that_mixture_meV_per_atom": 63}, "run_times": {"relaxation_and_ground_state": ["The learned potential PET-OMat, first guess at the structure, which DFT may not use (12 atoms): 8 s on 4 vCPUs (Intel Xeon).", "r²SCAN single point (12 atoms, 60 k-points, spin-polarised): 18 s on 4 vCPUs (AMD EPYC).", "r²SCAN single point, 43 runs: from 6 s (12 atoms, 216 k-points, light settings) to 2.1 min (24 atoms, 120 k-points, spin-polarised, light settings) on 16 vCPUs, summing to 34 min.", "r²SCAN relaxation, 3 runs (spin-polarised): from 86 s (24 atoms, 120 k-points, 7 steps) to 2.8 min (12 atoms, 240 k-points, 8 steps) on 16 vCPUs, summing to 5.8 min.", "r²SCAN single point with band energies, 2 runs (12 atoms, 540 k-points, bands at 290 k-points, spin-polarised): 34 to 46 s each on 16 vCPUs (AMD EPYC).", "r²SCAN single point with density of states (12 atoms, 120 k-points, 960-point k-mesh for the density of states, spin-polarised): 62 s on 16 vCPUs (Intel Xeon).", "r²SCAN+SOC single point with density of states (12 atoms, 120 k-points, 960-point k-mesh for the density of states): 97 s on 16 vCPUs (AMD EPYC).", "Together these used 12 vCPU-hours."]}}